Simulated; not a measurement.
{"formula": "Cs6AuBr2Cl3", "space_group": "C2/m", "property": "spin–orbit splittings at the band edges", "method": {"name": "r²SCAN with spin–orbit coupling", "program": "dft", "known_error": "In our tests on 11 semiconductors with no atom heavier than tellurium, r²SCAN's split-off energies were typically 5% under the measured ones (in Carrier and Wei, arXiv:cond-mat/0403409), while its gaps are usually too narrow, and its spin splittings have had only one test against measurement (Sakano et al., arXiv:1205.3005)."}, "notes": ["The bands, and so the gap, were made self-consistent with spin–orbit coupling, with no atom moved.", "The crystal has an inversion, which with time reversal keeps every level twofold, so no band's spins are split.", "Coordinates of k are in the reciprocal axes of the conventional cell.", "The remaining notes are on the crystal's structure and ground state.", "In our tests on compounds of Rh, Ir, Pd, Pt or Au with oxygen or a halogen, the gap in r²SCAN+rVV10 was typically 30 to 50% narrower than HSE06's, which may itself be too wide."], "structure": {"cell": {"a": 21.761, "b": 4.981, "c": 10.002, "beta": 103.37}, "sites": [["Cs", "4i", 0.164, 0, 0.5901], ["Cs", "4i", 0.1689, 0, 0.0757], ["Cs", "4i", 0.497, 0, 0.2562], ["Au", "2a", 0, 0, 0], ["Br", "4i", 0.3337, 0, 0.6673], ["Cl", "2c", 0, 0, 0.5], ["Cl", "4i", 0.3331, 0, 0.1668]], "relaxed_in": "r²SCAN+rVV10", "starting_structure": "a calculated one from the Alexandria database"}, "values": {"r²SCAN_gap_without_the_coupling_eV": 3.78, "r²SCAN_gap_with_the_coupling_eV": 3.72, "valence_top_at": "zone-boundary point k = (0.5, 0.5, −0.5)", "conduction_bottom_at": "zone-boundary point k = (0, 0, 0.5)", "valence_spin_splitting_meV": 0, "valence_spin_splitting_coefficient_α_eV_Å": 0, "conduction_spin_splitting_meV": 0, "conduction_spin_splitting_coefficient_α_eV_Å": 0}, "ground_state": {"method": "r²SCAN+rVV10", "program": "dft", "energy_above_hull_meV_per_atom": 54, "magnetic_order": "none"}, "notes_on_the_results": {"notes": ["Without the coupling, neither edge is a threefold level that lies clear of the other bands, so no split-off energy is given."]}, "run_times": {"this_property": ["r²SCAN single point (12 atoms, 24 k-points): 16 s on 4 vCPUs (Intel Xeon).", "r²SCAN single point (12 atoms, 96 k-points): 8 s on 16 vCPUs (Intel Xeon).", "r²SCAN single point with band energies, 2 runs (12 atoms, 24 k-points): 11 s (bands at 62 k-points) and 25 s (bands at 55 k-points) on 16 vCPUs (Intel Xeon).", "r²SCAN single point with band energies (12 atoms, 24 k-points, bands at 15 k-points): 26 s on 4 vCPUs (Intel Xeon).", "r²SCAN+SOC single point with band energies (12 atoms, 24 k-points, with a search for the band edges over many further k-points): 26 s on 16 vCPUs (Intel Xeon).", "Together these used 21 vCPU-minutes."]}}